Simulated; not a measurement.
{"formula": "Cr2MnFe", "space_group": "F-43m", "property": "magnetic ground state among collinear orders", "method": {"name": "r²SCAN", "program": "dft", "known_error": "On metals of V to Ni other than oxides and halides in our tests, it told rightly whether a magnet has a net moment or is an antiferromagnet in 82 of 96, made strong magnets' net moments 14% too large on average, and gave moments to 13 of 22 that have no magnetic order. Its competing phases and elements may have used any of our builds. Put on one zero, their energies agreed within 0.13 meV per atom in nine of ten, but about one magnetic run in fifty ended in another state."}, "notes": ["The moments are spins alone, and a site's is that within a sphere whose radius is about 0.4 of its atom's shortest bond.", "A label such as Cr1 counts that element's sites, in the structure's order.", "The polarisation is averaged over about 0.1 eV.", "Moments that are too large can reverse the polarisation's sign, as they do in iron.", "r²SCAN puts the magnetic metals Cr, Fe and Co too low in energy beside many of their compounds, so one that has been made can seem unstable, most of all where that element is among its competing phases.", "In our tests r²SCAN made most magnetic metals' net moments too large, a few by over half. A weak moment can be several times too large, and even a large one may not be real.", "r²SCAN's large moments on Cr made several metals' volumes over 5% too large in our tests."], "caution": "Some of these results are doubtful; see the notes after them.", "values": {"magnetic_order": "ferrimagnetic", "kind_of_order_is_decided_in_this_method": true, "net_moment_μB_per_formula_unit": 3.01, "magnetisation_T": 0.7, "site_moments_μB": {"Cr1": 2.51, "Cr2": -2.65, "Mn": 3.39, "Fe": -0.14}, "spin_polarisation_at_fermi_level_percent": 96, "list_of_orders": [{"order": "the ground state's order (spins opposed in all of the Cr1–Cr2 pairs at 2.54 Å and all of the Cr2–Mn pairs at 2.54 Å)", "energy_meV_per_magnetic_atom": 0}, {"order": "spins opposed in 3/4 of the Cr1–Cr2 pairs at 2.54 Å, 3/4 of the Cr1–Fe pairs at 2.54 Å and 3/4 of the Cr2–Mn pairs at 2.54 Å (2.7 μB on Fe)", "energy_meV_per_magnetic_atom": 109}, {"order": "spins opposed in all of the Cr1–Cr2 pairs at 2.54 Å, all of the Cr1–Fe pairs at 2.54 Å and all of the Cr2–Mn pairs at 2.54 Å (2.6 μB on Fe)", "energy_meV_per_magnetic_atom": 127}, {"order": "Cr opposed to Mn and Fe (spins opposed in none of the Cr1–Cr2 pairs at 2.54 Å, all of the Cr1–Fe pairs at 2.54 Å and all of the Cr2–Mn pairs at 2.54 Å) (2.4 μB on Fe)", "energy_meV_per_magnetic_atom": 261}]}, "structure": {"cell": {"a": 5.859}, "sites": [["Cr", "4a", 0, 0, 0], ["Cr", "4c", 0.25, 0.25, 0.25], ["Mn", "4b", 0.5, 0.5, 0.5], ["Fe", "4d", 0.75, 0.75, 0.75]], "relaxed_in": "r²SCAN", "starting_structure": "a calculated one from the Open Quantum Materials Database"}, "ground_state": {"method": "r²SCAN", "program": "dft", "energy_above_hull_meV_per_atom": 175}, "notes_on_the_results": {"notes": ["By their coarse meshes of k-points, the list's energies can be several meV off.", "Spins are opposed in all of the Cr1–Cr2 pairs at 2.54 Å and in all of the Cr2–Mn pairs at 2.54 Å.", "This is the lowest state found from 26 collinear starts. The list's distances and energies, per Cr or Mn atom, are from rougher runs with fewer k-points, on the structure relaxed from parallel spins. Some spins of a parallel start turned over by themselves, so there is no relaxed parallel state to compare with. The list leaves out further states, from +255 up."]}}